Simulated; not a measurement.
{"formula": "Ni3Mn2Cr(PO4)6", "space_group": "P1", "property": "magnetic moments under pressure", "method": {"name": "r²SCAN+U (U = 2.4 eV on Ni, 1.7 eV on Mn and 1 eV on Cr), from cells of slightly less and more volume with the shape and atoms relaxed, at 0 K", "program": "dft", "known_error": "In our tests of r²SCAN on three strongly magnetic metals, the net moment's fall with pressure was within 12% of the measured one in two of them, but three times too small in YFe₂, and in 29 crystals whose d ln m/d ln V was 1 or more, another meta-GGA found no magnetic order in half, and typically differed by a factor of two in the rest."}, "notes": ["The remaining notes are on the crystal's structure and ground state.", "r²SCAN+U can choose the wrong magnetic order, or give one to a crystal that really has none.", "With a U, an order of the d orbitals can distort a crystal far more than it really does."], "caution": "The crystal's structure or ground state is in some doubt; see the notes after the results.", "values": {"log_moment_slope_with_log_volume": 1.22, "hydrostatic_bulk_modulus_GPa": 114}, "structure": {"cell": {"a": 8.155, "b": 8.216, "c": 8.5, "alpha": 93.21, "beta": 117.59, "gamma": 117.51}, "sites": [["Ni", "1a", 0, 0, 0], ["Ni", "1a", 0.0037, 0.5024, 0.5024], ["Ni", "1a", 0.5774, 0.2204, 0.7974], ["Mn", "1a", 0.2909, 0.3628, 0.65], ["Mn", "1a", 0.2907, 0.8619, 0.1498], ["Cr", "1a", 0.5729, 0.7138, 0.2916], ["P", "1a", 0.0753, 0.91, 0.6822], ["P", "1a", 0.085, 0.402, 0.9002], ["P", "1a", 0.4996, 0.3171, 0.3989], ["P", "1a", 0.501, 0.8083, 0.6125], ["P", "1a", 0.7744, 0.1103, 0.1867], ["P", "1a", 0.8039, 0.6121, 0.1102], ["O", "1a", 0.1116, 0.9183, 0.8793], ["O", "1a", 0.12, 0.2506, 0.9702], ["O", "1a", 0.1219, 0.7563, 0.6517], ["O", "1a", 0.1373, 0.4203, 0.7434], ["O", "1a", 0.2458, 0.1149, 0.7003], ["O", "1a", 0.2669, 0.6114, 0.0648], ["O", "1a", 0.3176, 0.6008, 0.5837], ["O", "1a", 0.3264, 0.1119, 0.2384], ["O", "1a", 0.445, 0.3124, 0.5518], ["O", "1a", 0.4608, 0.7864, 0.4102], ["O", "1a", 0.4638, 0.9655, 0.6456], ["O", "1a", 0.474, 0.4722, 0.319], ["O", "1a", 0.5961, 0.9493, 0.2177], ["O", "1a", 0.6096, 0.4576, 0.9144], ["O", "1a", 0.6473, 0.1681, 0.0377], ["O", "1a", 0.6863, 0.6926, 0.1562], ["O", "1a", 0.7143, 0.8367, 0.7614], ["O", "1a", 0.7242, 0.354, 0.4759], ["O", "1a", 0.8504, 0.8595, 0.5242], ["O", "1a", 0.8678, 0.3764, 0.8349], ["O", "1a", 0.8967, 0.0365, 0.1497], ["O", "1a", 0.9209, 0.5498, 0.2619], ["O", "1a", 0.9628, 0.268, 0.3865], ["O", "1a", 0.9863, 0.7702, 0.087]], "relaxed_in": "r²SCAN+U (U = 2.4 eV on Ni, 1.7 eV on Mn and 1 eV on Cr)", "starting_structure": "a calculated one from the Materials Project"}, "ground_state": {"method": "r²SCAN+U", "program": "dft", "energy_above_hull_meV_per_atom": 126, "magnetic_order": "ferromagnetic", "kind_of_order_is_decided_in_this_method": false}, "notes_on_the_results": {"notes": ["With 2% less and more volume (steps of 0.02 in ln V), and the shape and atoms relaxed, in the same magnetic order, the pressure changes by +2.44 and −2.14 GPa, which is a bulk modulus of 114 GPa. Each 1% of volume changes a by 0.36%, b by 0.37% and c by 0.29%, and the angles too.", "The integral of the spin density's size, which is 0.48 μB per atom, changes by −2.33% when squeezed and by +2.55% when stretched, so d ln m/d ln V is 1.22. The net moment doesn't change.", "The remaining notes are on the crystal's structure and ground state.", "The crystal's relaxation began in space group R3 with 36 atoms in the primitive cell, and didn't keep that symmetry.", "The crystal comes out as a metal with its U, which suits insulators: a U favours moments, and an order of charges or orbitals that would open a gap can be missed."]}, "run_times": {"this_property": ["r²SCAN+U relaxation in a fixed cell (72 atoms, 108 k-points, spin-polarised, 4 steps): 11 min on 32 vCPUs (Intel Xeon).", "r²SCAN+U relaxation in a fixed cell, 8 runs (72 atoms, 108 k-points, spin-polarised): from 11 min (10 steps) to 43 min (9 steps) on 16 vCPUs, summing to 2.7 h.", "Together these used 49 vCPU-hours."]}}